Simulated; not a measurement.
{"material": "amorphous Ga₃₀Sn₆Te₆₄", "family": "infrared chalcogenide glasses", "design": {"base": "Te", "second": "Ga", "second_percent": 30, "third": "Sn", "third_percent": 6, "fourth": null, "fourth_percent": 0}, "nominal_atomic_percent": {"Ga": 30.0, "Sn": 6.0, "Te": 64.0}, "method": "A learned potential (a NEP) cooled 6 melts of about 100 atoms (starting temperature 1200 K) at 0.7 K/ps, under 0.3 GPa, and another, PET-MAD, annealed them. r²SCAN+rVV10 then relaxed each glass's atoms and volume at 0 K. The melts were cooled under a load, which was chosen to bring six trial glasses near their measured densities. So fast a quench leaves more disorder than a real glass has, and the composition may really crystallise or unmix. VASP then calculated the cells in r²SCAN+rVV10 at one k-point, without spin. A cell counts as relaxed if no force is over 0.15 eV/Å. A learned potential proposes how the ions follow a strain or a field, and directions in which it slides are pinned. That can leave one cell's modulus a fifth too high. The moduli are Voigt's averages, an upper bound. Neighbours are counted within 0.4 Å of the sum of their covalent radii but not across four-membered rings, and their means are over the atoms. The mean bond length averages each kind of bond's median. The formation energy is from the elements' crystals and molecules, whose runs had their own cutoff and k-meshes, with no correction. The electrons' responses are plain r²SCAN's. The spectrum is of independent electrons on a finer mesh, with the empty bands raised by HSE06's shift. Tauc's line is fitted where α is 100,000 to 400,000 per cm. The index is at 1550 nm, from that spectrum alone. The index leaves out the defects' absorption, below the Tauc gap or under 0.25 eV in r²SCAN. A nearly gapless cell's index can be a fifth from the others'.", "check_against_measurements": {"summary": "Against measurements on chalcogenide films and glasses, this method's mean error, and its root-mean-square error in a change, were: density 3% low and 4% (32 cases, and 1 with no value); Young's modulus 14% low and 20% (32 cases); index 7% high and 11% (18 cases); dielectric constant κ 4% high and 24% (8 cases, and 2 with no value); Tauc gap 22% low and 29% (27 cases). Over amorphous materials of all sorts, they were 1% high and 2% for 50 bond lengths, and 1% high and 13% for 53 coordination numbers. Between like materials the Tauc gap did no better than predicting no change. There were too few cases to judge dielectric constant κ. No formation energy or thermal conductivity was compared.", "properties": {"density": {"bar": "met", "least_change_taken_as_resolved": "10%"}, "Young's modulus": {"bar": "missed, with an error in a change of 20%, against a bar of 13% and 44% for predicting no change", "least_change_taken_as_resolved": "22%"}, "refractive index": {"bar": "missed, with an error in a change of 11%, against a bar of 3.5% and 22% for predicting no change", "least_change_taken_as_resolved": "13%"}, "mean bond length": {"bar": "missed, with an error in a change of 2.7% among films, against a bar of 2% and 22% for predicting no change", "least_change_taken_as_resolved": "4%"}, "mean coordination number": {"bar": "missed, with an error in a change of 13% (15% among films), against a bar of 10% and 69% for predicting no change", "least_change_taken_as_resolved": "17%"}}, "failed": {"Tauc gap, between like materials": "an error in a change of 29%, against a bar of 9% and 24% for predicting no change"}}, "remarks": ["Tauc's line is fitted to the cells' mean r²SCAN spectrum of independent electrons, raised by that much, where α is 100,000 to 400,000 cm⁻¹."], "density_g_per_cm3": {"mean": 5.454, "standard_error": 0.015, "cells": 6}, "youngs_modulus_gpa": {"mean": 25.146, "standard_error": 0.616, "cells": 6}, "refractive_index": {"mean": 3.857, "standard_error": 0.067, "cells": 4}, "tauc_gap_ev": {"mean": 0.789, "standard_error": 0.078, "cells": 4}, "mean_coordination": {"mean": 3.02, "standard_error": 0.014, "cells": 6}, "mean_bond_length_angstrom": {"mean": 2.716, "standard_error": 0.003, "cells": 6}, "formation_energy_ev_per_atom": {"mean": -0.233, "standard_error": 0.003, "cells": 6}, "reuss_lower_bound_on_youngs_modulus_gpa": 23.157, "neighbours": {"Ga": {"Te": {"number": 3.978, "median_distance_angstrom": 2.651}}, "Sn": {"Ga": {"number": 0.056, "median_distance_angstrom": 2.731}, "Te": {"number": 2.861, "median_distance_angstrom": 3.035}}, "Te": {"Ga": {"number": 1.865, "median_distance_angstrom": 2.651}, "Sn": {"number": 0.268, "median_distance_angstrom": 3.035}, "Te": {"number": 0.438, "median_distance_angstrom": 2.883}}}, "spectrum": {"note": "Near and below the gap it includes the defect states that so fast a quench leaves.", "photon_energy_ev": [0.3, 0.8, 1.3, 1.8, 2.3, 2.8, 3.3, 3.8], "epsilon_2": [0.0, 3.533, 4.271, 6.843, 9.521, 10.766, 11.659, 12.082]}, "notes_on_the_results": {"remarks": ["Cell 1 gave no response to a field. Its gap in r²SCAN is under 0.25 eV, which is too narrow for a finite field.", "Cell 2 gave no response to a field. Its gap in r²SCAN is under 0.25 eV, which is too narrow for a finite field.", "Cell 3 gave no response to a field. Its gap in r²SCAN is under 0.25 eV, which is too narrow for a finite field.", "HSE06's highest filled and lowest empty levels at Γ, which may be a defect's, lie 0.26, 0.14, 0.35, 0.94 eV apart in the cells. It puts the six levels on each side of the gap 0.32 eV further apart, on average, than r²SCAN does.", "The cells' own indices are 3.896, 3.896, 3.973, 3.682, and those cells' mean density is 5.448 g/cm³.", "These cells' mean spectrum absorbs at the index's wavelength (α is about 40,000 cm⁻¹), so that figure is the real part."]}, "run_times": ["melt and quench on a learned NEP in LAMMPS, and an anneal on PET-MAD-S 1.6, 6 runs (100 atoms): 936 to 1,015 s each on 4 vCPUs (AMD EPYC).", "r²SCAN+rVV10 relaxation in VASP, 6 runs (100 atoms): 680 to 2,081 s each on 16 vCPUs (AMD EPYC).", "r²SCAN response to a field in VASP, with no result, 3 runs: 133 to 152 s each on 16 vCPUs (AMD EPYC).", "r²SCAN+rVV10 elastic constants in VASP, 6 runs (100 atoms): 993 to 2,296 s each on 16 vCPUs (AMD EPYC, Intel Xeon).", "HSE06 levels in VASP, 4 runs (100 atoms): 196 to 372 s each on 16 vCPUs (AMD EPYC, Intel Xeon).", "r²SCAN optical spectrum in VASP, 4 runs (100 atoms): 503 to 1,000 s each on 16 vCPUs (AMD EPYC, Intel Xeon).", "r²SCAN response to a field in VASP (100 atoms): 3,229 s on 16 vCPUs (AMD EPYC).", "r²SCAN+rVV10 force constants in VASP (100 atoms): 733 s on 16 vCPUs (AMD EPYC)."]}